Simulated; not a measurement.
{"formula": "Sc3Ni8Pd", "space_group": "R3m", "property": "orbital make-up of the electronic states", "method": {"name": "r²SCAN, with Löwdin's projections of the states", "program": "our DFT code", "known_error": "In our tests on 61 crystals, our DFT code and VASP agreed within 0.05 eV on a centre and 1 point on a share nine times in ten, but another choice of orbitals often changes a share by 10 to 60% of itself, and typically moves a centre by 0.1 eV, or by 0.3 for an early metal's d and 0.7 for a metal's p."}, "notes": ["Our DFT code projects the states on free atoms' orbitals, made orthogonal by Löwdin's method, and our own script averages over energy, so counts and shares are approximate.", "A shell's centre is the mean energy of the middle 80% of its filled states, over all its element's atoms, and its marks are the means around their 10% and 90% points. Its count includes its share of the bonds, so a formally empty shell has one too.", "Energies are from the Fermi level, and states are counted down to −12 eV, or −17 for Sc 3d. A shell may have gaps between its marks, so its centre is a mean and needn't be a level. Weight in a distant band can pull a mark far out, and the centre too.", "Densities of states are of both spins, and are converged to about 5%, except beside narrow peaks and in dips. Those at the Fermi level are averaged over about 0.1 eV, so beside a steep edge they take in its tail.", "The rest of the states lies in shells that aren't named, such as most elements' outer s, or in no orbital, as between the atoms. Most metals' empty p shells aren't projected on, so their neighbours' counts and shares take in part of that weight.", "The d shell of Sc is wide enough to take in part of the neighbours' states, so its weight in the filled states and at the Fermi level can be too high."], "caution": "The crystal's structure or ground state is in some doubt; see the notes after the results.", "structure": {"cell": {"a": 4.794, "c": 23.559}, "sites": [["Sc", "3a", 0, 0, 0], ["Sc", "3a", 0, 0, 0.131], ["Sc", "3a", 0, 0, 0.5167], ["Ni", "3a", 0, 0, 0.3198], ["Ni", "3a", 0, 0, 0.8195], ["Ni", "9b", 0.1667, 0.8333, 0.4033], ["Ni", "9b", 0.1684, 0.8316, 0.9023], ["Pd", "3a", 0, 0, 0.6358]], "relaxed_in": "r²SCAN", "starting_structure": "a calculated one from the Alexandria database"}, "values": {"filled_shells": {"Sc 3d": {"electrons_per_atom": 1.9, "centre_eV": -2.39, "lower_mark_eV": -4.5, "upper_mark_eV": -0.5}, "Ni 3d": {"electrons_per_atom": 8.9, "centre_eV": -1.98, "lower_mark_eV": -3.6, "upper_mark_eV": -0.6}, "Pd 4d": {"electrons_per_atom": 9.4, "centre_eV": -2.97, "lower_mark_eV": -4.4, "upper_mark_eV": -0.9}}, "states_at_the_fermi_level_per_eV_per_atom": 0.84, "mean_states_per_eV_per_atom_in_ranges_from_the_fermi_level": {"−1.5 to 0 eV": 1.79, "−0.3 to 0 eV": 1.01, "0 to 0.3 eV": 0.61, "0 to 1.5 eV": 0.64}, "shares_at_the_fermi_level_percent": {"Ni 3d": 65, "Sc 3d": 15, "Pd 4d": 2, "the rest": 17}, "states_at_the_fermi_level_per_eV_per_atom_of_its_element": {"Sc 3d": 0.52, "Ni 3d": 0.82, "Pd 4d": 0.24}}, "ground_state": {"method": "r²SCAN", "program": "our DFT code", "energy_above_hull_meV_per_atom": 1, "magnetic_order": "ferromagnetic", "kind_of_order_is_decided_in_this_method": false}, "notes_on_the_results": {"notes": ["Within 1.5 eV of the Fermi level the density of states, per eV and atom and averaged over about 0.1 eV, is highest (2.67) at −1.00 eV. Within 1.5 eV of the Fermi level it is lowest (0.51) at +0.30 eV.", "The remaining notes are on the crystal's structure and ground state.", "The magnetic order is undecided, since the lowest states are too close to rank with confidence. DFT often gives a metal weak moments that the real one lacks, so this one's may not be real."]}, "run_times": {"this_property": ["Our DFT code, r²SCAN single point with density of states (12 atoms, 9×9×9 k-mesh, 16×16×16 k-mesh for the density of states, spin-polarised): 3.4 min on 16 vCPUs (AMD EPYC)."]}}